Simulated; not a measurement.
{"material": "Zn(0001) on PbF₂(111) (fluorite structure)", "family": "metal films on oxides and halides", "design": {"metal": "Zn(0001)", "substrate": "PbF2(111)"}, "interface": "Zn(0001) on PbF₂(111) (fluorite structure)", "metal_structure": "hcp", "model": "A clean film on a clean face, at 0 K. It is strained to a common cell with at least six of its atoms to a layer, and never to a smaller one or a multiple of that, even where the two lattices match, so it usually meets the face at many different sites. The work of adhesion is the work to part them, or twice the metal's surface energy if that is less. The contact angle follows from it by the Young–Dupré equation.", "method": "r²SCAN+rVV10 with PAW at 450 eV, in the DFT code. The learned potential PET-MAD searched for the face's reconstruction and the film's placing, and DFT relaxed the lowest that it found, with the ceramic's lower half held and the film's outer layers rigid. There is no dipole correction. Each material's crystal and surface energy, and an insulator's band edges, were calculated once beforehand, and aren't among this design's timed runs.", "check_against_measurements": {"summary": "The work of adhesion was compared with published wetting, mostly read at second hand (Harding 1970, Ogino 1973, Li 1992, Gladkikh 2015, and others). Nearly all is of liquid drops, whose works were divided by 0.78, the median ratio of the liquids' measured tensions to the calculated surface energies. On 46 pairs, changes were 0.73 J/m² off, against 0.84 for predicting none, but changes of substrate alone were no better than predicting none, and Fe, Co and Ni on silica came out about 1 J/m² too low. So the least change is supported only for a change of metal. A single contact angle, fitted to all pairs, does better, at 0.60. Pairs that reacted in the laboratory were left out, though some are allowed here, such as Ti on MgO. The angle was not scored, and the height and the barrier are unchecked. Three pairs that were found later, on Y₂O₃ and BaTiO₃, were missed by 0.4 to 0.6 J/m², and leave those figures nearly as they are. Only 16 of the listed crystals were compared, so the rest are unchecked, as are films of Sb, Bi and compounds.", "properties": {"work of adhesion": {"bar": "missed, with an error in a change of 0.73 J/m² where at most 0.45 was allowed, and 73% of signs right where 80% were needed", "least_change_taken_as_resolved": "0.8 J/m²"}}, "failed": {"a work of adhesion's change between two substrates": "an error in a change of 0.68 J/m², against a bar of 0.45 and 0.60 for predicting no change"}}, "known_limit": "The work to part is the strained film's, while the metal's surface energy is the unstrained one. The contact angle, the cap on the work of adhesion and any interface energy therefore mix the two, and may be biased where the strain changes the film's area by over 5%, as it does in this cell. The size of that bias wasn't calculated.", "warnings": ["There is no spin–orbit coupling, which weakens the bonds of metallic bismuth, and lowers the conduction edge of a compound of lead or bismuth."], "work_of_adhesion_J_per_m2": 0.43, "work_to_part_J_per_m2": 0.43, "work_to_part_before_sides_relax_J_per_m2": 0.54, "work_to_part_by_PET_MAD_J_per_m2": 0.23, "given_back_as_sides_relax_J_per_m2": {"film": 0.06, "ceramic": 0.05}, "contact_angle_degrees": 104, "metal_surface_energy_J_per_m2": 0.58, "ceramic_surface_energy_mean_of_both_faces_J_per_m2": 0.38, "first_layer_above_highest_ceramic_atom_angstrom": 2.54, "first_layer_to_nearest_ceramic_atom": {"Zn–F": {"least_angstrom": 2.1, "mean_angstrom": 3.22, "film_atoms": 7, "film_atoms_near_the_least": 1, "near_means_within_angstrom": 0.35}, "Zn–Pb": {"least_angstrom": 3.67, "mean_angstrom": 3.85, "film_atoms": 7, "film_atoms_near_the_least": 6, "near_means_within_angstrom": 0.35}}, "in_the_top_angstrom_of_a_cell_of_the_bare_face": "1 F and 1 Pb", "area_angstrom2": 45.1, "film_principal_strains": [0.0418, 0.0418], "angle_as_laid_between_film_shortest_in_plane_bond_and_face_shortest_repeat_degrees": 10.9, "k_mesh": [4, 4, 1], "electron_barrier_with_HSE06_edges_eV": 2.11, "ceramic_HSE06_gap_on_its_mesh_eV": 5.75, "barrier_range_over_the_middle_atoms_eV": 0.16, "barrier_definition": "The bulk's HSE06 conduction edge, lined up on the electrostatic potential at the slab's middle atoms, less the slab's r²SCAN+rVV10 Fermi level. The range is the span of those atoms' line-ups. That span is between single sites of a thin, relaxed slab, and isn't the mean's error. In 173 test designs the innermost atoms alone moved the mean by at most about 0.25 eV.", "bulk_HSE06_and_r2SCAN_edges_seconds_on_16_CPUs": 18, "crystals": ["PbF₂ is indexed in Fm-3m, with a = 5.891 Å, as DFT relaxed it. It started from the Crystallography Open Database's entry 9014557, which PET-MAD relaxed first."], "structure_relaxed_by_PET_MAD": {"cell_angstrom": [[-6.248, 3.607, 0.0], [-6.248, -3.607, 0.0], [0.0, 0.0, 28.957]], "elements": ["F", "F", "F", "Pb", "Pb", "Pb", "F", "F", "F", "F", "F", "F", "Pb", "Pb", "Pb", "F", "F", "F", "F", "F", "F", "Pb", "Pb", "Pb", "F", "F", "F", "Zn", "Zn", "Zn", "Zn", "Zn", "Zn", "Zn", "Zn", "Zn", "Zn", "Zn", "Zn", "Zn", "Zn", "Zn", "Zn", "Zn", "Zn", "Zn", "Zn", "Zn", "Zn", "Zn", "Zn", "Zn", "Zn", "Zn", "Zn"], "positions_angstrom": [[-4.167, 2.404, 5.5], [-6.25, -1.204, 5.5], [-8.332, 2.404, 5.5], [-6.252, 1.2, 6.155], [-2.087, 1.2, 6.155], [-10.418, 1.2, 6.155], [-8.332, -0.001, 7.05], [-4.167, -0.001, 7.05], [-6.249, 3.606, 7.05], [-6.25, 1.201, 8.611], [-2.085, 1.201, 8.611], [-10.416, 1.201, 8.611], [-8.331, -0.0, 9.525], [-4.165, -0.0, 9.525], [0.0, 0.0, 9.525], [-4.162, 2.386, 10.457], [-6.265, -1.196, 10.453], [-8.314, 2.416, 10.457], [-8.347, 0.014, 12.095], [-4.162, -0.014, 12.094], [-6.237, 3.61, 12.094], [-4.167, 2.343, 12.955], [-6.302, -1.176, 12.946], [-2.035, -1.175, 12.955], [-6.247, 1.204, 13.664], [-2.076, 1.205, 13.624], [-10.43, 1.197, 13.91], [-12.262, -0.852, 16.534], [-14.956, -0.383, 16.548], [-16.726, -2.418, 15.982], [-17.608, 0.137, 16.538], [-19.377, -1.898, 16.542], [-20.327, 0.669, 16.544], [-15.863, 2.243, 16.555], [-18.19, -2.927, 18.826], [-14.639, 1.183, 18.79], [-16.425, -0.903, 18.824], [-17.323, 1.708, 18.833], [-19.092, -0.366, 18.834], [-13.755, -1.399, 18.836], [-21.802, 0.163, 18.827], [-12.261, -0.88, 21.087], [-14.939, -0.364, 21.087], [-16.724, -2.426, 21.087], [-17.617, 0.151, 21.087], [-19.402, -1.91, 21.087], [-20.295, 0.666, 21.087], [-15.832, 2.212, 21.087], [-18.212, -2.941, 23.457], [-14.642, 1.182, 23.457], [-16.427, -0.88, 23.457], [-17.319, 1.697, 23.457], [-19.104, -0.364, 23.457], [-13.749, -1.395, 23.457], [-21.782, 0.151, 23.457]]}, "structure_relaxed_by_DFT": {"cell_angstrom": [[-6.248, 3.607, 0.0], [-6.248, -3.607, 0.0], [0.0, 0.0, 28.957]], "elements": ["F", "F", "F", "Pb", "Pb", "Pb", "F", "F", "F", "F", "F", "F", "Pb", "Pb", "Pb", "F", "F", "F", "F", "F", "F", "Pb", "Pb", "Pb", "F", "F", "F", "Zn", "Zn", "Zn", "Zn", "Zn", "Zn", "Zn", "Zn", "Zn", "Zn", "Zn", "Zn", "Zn", "Zn", "Zn", "Zn", "Zn", "Zn", "Zn", "Zn", "Zn", "Zn", "Zn", "Zn", "Zn", "Zn", "Zn", "Zn"], "positions_angstrom": [[-4.167, 2.404, 5.5], [-6.25, -1.204, 5.5], [-8.332, 2.404, 5.5], [-6.252, 1.2, 6.155], [-2.087, 1.2, 6.155], [-10.418, 1.2, 6.155], [-8.332, -0.001, 7.05], [-4.167, -0.001, 7.05], [-6.249, 3.606, 7.05], [-6.25, 1.201, 8.611], [-2.085, 1.201, 8.611], [-10.416, 1.201, 8.611], [-8.331, 0.0, 9.525], [-4.165, 0.0, 9.525], [0.0, 0.0, 9.525], [-4.169, 2.385, 10.425], [-6.267, -1.197, 10.425], [-8.32, 2.412, 10.426], [-8.352, 0.008, 12.044], [-4.177, -0.019, 12.043], [-6.242, 3.605, 12.044], [-4.174, 2.351, 12.944], [-6.296, -1.185, 12.942], [-2.05, -1.186, 12.946], [-6.257, 1.197, 13.514], [-2.091, 1.194, 13.489], [-10.434, 1.196, 13.891], [-12.255, -0.865, 16.506], [-14.951, -0.373, 16.508], [-16.724, -2.42, 15.993], [-17.611, 0.135, 16.508], [-19.389, -1.912, 16.503], [-20.308, 0.669, 16.51], [-15.84, 2.239, 16.513], [-18.192, -2.942, 18.776], [-14.642, 1.178, 18.766], [-16.431, -0.906, 18.777], [-17.32, 1.7, 18.781], [-19.095, -0.376, 18.794], [-13.756, -1.403, 18.792], [-21.794, 0.162, 18.782], [-12.262, -0.875, 21.023], [-14.939, -0.36, 21.023], [-16.724, -2.421, 21.023], [-17.617, 0.156, 21.023], [-19.402, -1.906, 21.023], [-20.295, 0.671, 21.023], [-15.832, 2.217, 21.023], [-18.212, -2.936, 23.394], [-14.642, 1.186, 23.394], [-16.427, -0.875, 23.394], [-17.32, 1.702, 23.394], [-19.105, -0.36, 23.394], [-13.749, -1.39, 23.394], [-21.782, 0.156, 23.394]]}, "notes_on_the_results": {"warnings": ["The ceramic's top, from which the height is taken, is at its highest F, and 0.34 Å above the bare face's. Of the atoms in its outer 1 Å, 1 of 3 F has risen by 0.34 Å. The rest have kept their heights within 0.1 Å."]}, "run_times": ["search of a film's placings with PET-MAD (55 atoms): 48 s on 16 vCPUs (AMD EPYC).", "r²SCAN+rVV10 relaxation of a slab, 5 runs (27 to 55 atoms): 16 to 192 s each on 16 vCPUs (AMD EPYC, Intel Xeon).", "r²SCAN+rVV10 levels of a slab (55 atoms): 28 s on 16 vCPUs (AMD EPYC)."]}